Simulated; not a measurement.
{"formula": "ReNCl4", "space_group": "I4", "property": "Seebeck coefficient against doping and temperature", "of": {"carriers": "electrons"}, "method": {"name": "Boltzmann equation at a constant relaxation time, on r²SCAN's bands with spin–orbit coupling and without rVV10", "program": "The DFT code and BoltzTraP2 26.3.1", "known_error": "In our only tests with gaps over 1 eV in r²SCAN, on three oxides and TiCoSb, whose gaps reach 2.2 eV, it fell short of all 14 measured coefficients, typically by a third."}, "notes": ["Each mass is that of one parabolic band with as many electrons and the same conductivity or Seebeck coefficient. Those are of the electrons alone, and count the undoped crystal's own among them.", "The values without an axis are for grains of all orientations side by side.", "While one sign of carrier conducts, the coefficient depends on how the relaxation time changes with energy, and not on its length. The second set of values has scattering in proportion to the density of states, which in doped crystals missed measurements by more, nearly always falling short, and sometimes had the wrong sign.", "The highest power factor is sought among the dopings of 10¹⁷ to 10²¹ per cm³ that give the coefficient the carriers' own sign, and leave the Fermi level within 0.5 eV of the gap.", "Doping only moves the Fermi level in the static crystal's bands, which is crude at 10²¹ per cm³. Phonon drag and polarons are left out, and whether the crystal can be so doped or so heated isn't calculated.", "The remaining notes are on the crystal's structure and ground state.", "The gap of a halide in r²SCAN+rVV10 is typically 25 to 35% too narrow, by our tests."], "caution": "Some of these results are doubtful; see the notes after them.", "structure": {"cell": {"a": 8.216, "c": 4.002}, "sites": [["Re", "2a", 0, 0, 0], ["N", "2a", 0, 0, 0.4161], ["Cl", "8c", 0.0756, 0.7351, 0.9121]], "relaxed_in": "r²SCAN+rVV10", "starting_structure": "a calculated one from the Materials Project"}, "values": {"net_doping_per_cm3": [1e+18, 1e+19, 1e+20, 1e+21], "seebeck_coefficient_microvolt_per_K": {"300 K": [-594, -396, -206, -68], "600 K": [-687, -489, -294, -117], "900 K": [-307, -524, -339, -148]}, "seebeck_coefficient_with_scattering_by_density_of_states_microvolt_per_K": {"300 K": [-538, null, null, -16], "600 K": [-623, -425, -230, -53], "900 K": [-541, -475, -280, -90]}, "seebeck_coefficient_by_axis_microvolt_per_K": {"a": {"300 K": [-594, -396, -206, -66], "600 K": [-685, -487, -292, -115], "900 K": [-326, -523, -337, -146]}, "c": {"300 K": [null, null, null, -79], "600 K": [-699, -501, -307, -134], "900 K": [-191, -533, -354, -164]}}, "conductivity_over_relaxation_time_1e18_per_ohm_m_s": {"300 K": [null, 0.13, 1.3, 9.6], "600 K": [0.01, 0.1, 0.97, 7.5], "900 K": [0.014, 0.07, 0.67, 5.5]}, "conductivity_over_relaxation_time_by_axis_1e18_per_ohm_m_s": {"a": {"300 K": [0.018, 0.18, 1.7, 13], "600 K": [0.013, 0.13, 1.3, 9.8], "900 K": [0.018, 0.092, 0.88, 7.1]}, "c": {"300 K": [null, null, null, 3.5], "600 K": [0.0035, 0.035, 0.35, 2.9], "900 K": [0.0058, 0.027, 0.26, 2.2]}}, "undoped_seebeck_coefficient_microvolt_per_K": {"600 K": null, "900 K": 35}, "undoped_seebeck_coefficient_with_scattering_by_density_of_states_microvolt_per_K": {"600 K": -658, "900 K": -430}, "undoped_seebeck_coefficient_by_axis_microvolt_per_K": {"a": {"600 K": null, "900 K": 8}, "c": {"600 K": null, "900 K": 189}}, "undoped_conductivity_over_relaxation_time_1e18_per_ohm_m_s": {"600 K": 0.00019, "900 K": 0.012}, "undoped_conductivity_over_relaxation_time_by_axis_1e18_per_ohm_m_s": {"a": {"600 K": 0.00024, "900 K": 0.015}, "c": {"600 K": 7.9e-05, "900 K": 0.0055}}, "undoped_carriers_of_each_sign_per_cm3": {"600 K": 9900000000000000.0, "900 K": 8.9e+17}, "fermi_level_above_the_conduction_band_bottom_eV": {"300 K": [-0.12, -0.06, 0.01, 0.13], "600 K": [-0.3, -0.18, -0.05, 0.1], "900 K": [-0.48, -0.33, -0.15, 0.05]}, "conductivity_mass_in_electron_masses": {"300 K": [null, 2.1, 2.2, 2.9], "600 K": [2.8, 2.8, 2.9, 3.8], "900 K": [4.1, 4.1, 4.2, 5.2]}, "seebeck_mass_in_electron_masses": {"300 K": [null, 2.2, 2.2, 2.3], "600 K": [2.2, 2.2, 2.2, 2.2], "900 K": [2.2, 2.2, 2.2, 2.0]}, "highest_power_factor_over_relaxation_time_1e10_W_per_m_K2_s": {"300 K": null, "600 K": 12, "900 K": 13}, "doping_at_that_power_factor_per_cm3": {"300 K": null, "600 K": 5e+20, "900 K": 6e+20}, "seebeck_coefficient_at_that_power_factor_microvolt_per_K": {"300 K": null, "600 K": -172, "900 K": -188}, "gap_of_these_bands_eV": 1.14}, "ground_state": {"method": "r²SCAN+rVV10", "program": "dft", "energy_above_hull_meV_per_atom": 108, "magnetic_order": "none"}, "notes_on_the_results": {"notes": ["The undoped crystal's own electrons and holes change the coefficient by 10 μV/K or more up to 10¹⁹ per cm³ at 900 K, and the second set's often at heavier doping and lower temperature too. Those values hang on the gap, and on giving electrons and holes the same relaxation time. r²SCAN usually makes a gap too narrow. HSE06 gives these bands a gap of 1.87 eV.", "The bands have a gap of 1.14 eV, against a gap of 1.15 eV without spin–orbit coupling.", "Within 0.3 eV of their bottom, the conduction bands have minima at Γ (one valley).", "The sums count the calculated bands' states within 1.2 eV of the band edges, with BoltzTraP2's limit on the Fermi function's argument (fd._FD_XMAX) set to 60. For the second set, our script finds the mean squared velocity at each energy in bins of 0.005 meV, on up to eight randomly shifted k-meshes.", "BoltzTraP2 interpolated the bands from 178 k-points that symmetry leaves distinct, and misses further points near the edges by about 2 meV. As a check, the sums were repeated with those further points in the interpolation, with other random shifts. That changes the given tables of Seebeck coefficients and conductivities by 10% or less, with a coefficient's size taken as at least 86 μV/K and at most 500. Any that it changes by over 10%, or doesn't give, is null, as is an axis's coefficient wherever its conductivity is. So is any mass or power factor that rests on one, or itself changes by over 10%, or whose best doping isn't settled.", "The undoped values hang on the gap, and the coefficient above all on the assumption that electrons and holes have the same relaxation time. At 900 K the two sets disagree even in its sign, so the bands alone don't settle it. At 600 K they hold only for a perfect crystal, since a real one's defects can outnumber so few carriers. At 300 K so few carriers cross the gap that they aren't given.", "The remaining notes are on the crystal's structure and ground state.", "Learned potentials relaxed some other structures of this formula and put them higher, and DFT didn't calculate them, so one may still be lower."]}, "run_times": {"this_property": ["r²SCAN single point, 2 runs (6 atoms): 7 s (81 k-points) and 12 s (320 k-points) on 4 vCPUs (AMD EPYC).", "r²SCAN single point with band energies, 3 runs (6 atoms, 81 k-points): from 7 s (bands at 32 k-points) to 10 s (bands at 80 k-points) on 4 vCPUs (AMD EPYC), summing to 24 s.", "r²SCAN+SOC single point with band energies, 2 runs (6 atoms, 81 k-points): 7 s (bands at 50 k-points) and 13 s (bands at 168 k-points) on 16 vCPUs (AMD EPYC).", "BoltzTraP2, band interpolation and Boltzmann transport, 2 runs (6 atoms, 16 bands): 37 s (178 irreducible k-points) and 40 s (218 irreducible k-points) on 4 vCPUs (Intel Xeon).", "BoltzTraP2, band interpolation and search for valleys (6 atoms, 16 bands, 178 irreducible k-points): 4 s on 4 vCPUs (Intel Xeon).", "Together these used 14 vCPU-minutes."]}}